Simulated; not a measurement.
{"formula": "CaGa2Cl8", "space_group": "C2/c", "property": "electric field gradients and quadrupole couplings", "method": {"name": "r²SCAN+rVV10", "program": "dft", "known_error": "In our tests on 74 crystals, 83 quadrupole couplings of various elements lay typically 10% from the measured ones, and within 25% four times in five, though small ones can be far off."}, "notes": ["The gradients are for atoms at rest. Vzz is the tensor's principal value of largest size. A coupling is the size of eQVzz/h, for the isotope's tabulated quadrupole moment Q (Stone, IAEA, INDC(NDS)-0833, 2021). A site's number counts its element's sites in the structure's order.", "The remaining notes are on the crystal's structure and ground state.", "The gap of a halide in r²SCAN+rVV10 is typically 25 to 35% too narrow, by our tests."], "caution": "The crystal's structure or ground state is in some doubt; see the notes after the results.", "values": {"sites": {"Ca": {"Vzz_1e21_V_per_m2": -0.86, "asymmetry": 0.74, "isotope": "43Ca", "quadrupole_coupling_size_MHz": 0.851, "highest_NQR_line_MHz": 0.172}, "Ga": {"Vzz_1e21_V_per_m2": -1.38, "asymmetry": 0.71, "isotope": "69Ga", "quadrupole_coupling_size_MHz": 5.69, "highest_NQR_line_MHz": 3.07}, "Cl1": {"Vzz_1e21_V_per_m2": 15.5, "asymmetry": 0.3, "Vzz_axis": "towards a neighbouring Ga", "isotope": "35Cl", "quadrupole_coupling_size_MHz": 30.6, "highest_NQR_line_MHz": 15.5}, "Cl2": {"Vzz_1e21_V_per_m2": 17.4, "asymmetry": 0.3, "Vzz_axis": "towards a neighbouring Ga", "isotope": "35Cl", "quadrupole_coupling_size_MHz": 34.4, "highest_NQR_line_MHz": 17.5}, "Cl3": {"Vzz_1e21_V_per_m2": 18.3, "asymmetry": 0.22, "Vzz_axis": "towards a neighbouring Ga", "isotope": "35Cl", "quadrupole_coupling_size_MHz": 36.1, "highest_NQR_line_MHz": 18.2}, "Cl4": {"Vzz_1e21_V_per_m2": 16.1, "asymmetry": 0.38, "Vzz_axis": "towards a neighbouring Ga", "isotope": "35Cl", "quadrupole_coupling_size_MHz": 31.9, "highest_NQR_line_MHz": 16.3}}}, "structure": {"cell": {"a": 21.059, "b": 6.868, "c": 12.27, "beta": 137.86}, "sites": [["Ca", "4e", 0, -0.1391, 0.25], ["Ga", "8f", 0.0897, 0.2709, 0.5329], ["Cl", "8f", 0.0571, 0.1847, 0.1797], ["Cl", "8f", 0.126, 0.2938, 0.7518], ["Cl", "8f", 0.1206, 0.5525, 0.4987], ["Cl", "8f", 0.1687, 0.0343, 0.556]], "relaxed_in": "r²SCAN+rVV10", "starting_structure": "a calculated one from the Alexandria database"}, "ground_state": {"method": "r²SCAN+rVV10", "program": "dft", "energy_above_hull_meV_per_atom": 0, "magnetic_order": "none"}, "notes_on_the_results": {"notes": ["By Löwdin's projections, Cl2's p orbital along the axis of Vzz holds 1.61 electrons, and the two across it 1.90 each on average; Cl3's p orbital along the axis of Vzz holds 1.61 electrons, and the two across it 1.90 each on average; Cl4's p orbital along the axis of Vzz holds 1.62 electrons, and the two across it 1.89 each on average. These counts move charge from anions to cations, so they compare only between sites with like neighbours, and to about 0.03 electron. In our tests such counts followed large changes of a gradient, but not always those of about 10%.", "The remaining notes are on the crystal's structure and ground state.", "The crystal's relaxation moved far from the starting structure."]}, "run_times": {"this_property": ["r²SCAN+rVV10 single point with electric field gradients (22 atoms, 72 k-points): 21 s on 16 vCPUs (Intel Xeon).", "r²SCAN+rVV10 single point (22 atoms, 72 k-points): 29 s on 16 vCPUs (Intel Xeon).", "Together these used 13 vCPU-minutes."]}}